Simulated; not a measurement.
{"formula": "MnScIrO6", "space_group": "P-31c", "property": "lattice thermal conductivity", "of": {"temperature_K": 300}, "method": {"name": "the phonons' Boltzmann equation with three-phonon, four-phonon and isotope scattering but none by electrons or spins, and wave-like tunnelling between branches, on forces from r²SCAN+U", "program": "The DFT code, phono3py 4.13 and FourPhonon 1.3, with our own scripts for the force constants", "known_error": "In our test on six metals, against the lattice's part in published calculations that have the electrons' scattering, three came within 15% and three were about 2 to 4 times too high, and four carbides and nitrides that we checked for their high values were 4 to 9 times too high."}, "notes": ["The crystal is taken as perfectly ordered, and any mixing of its elements on one kind of site, as in a solid solution, would usually lower the conductivity, and greatly if their masses differ widely.", "The conductivity is a mean over directions, for the perfect lattice as it is at 0 K, whether or not that survives to this temperature.", "The force constants were fitted to the forces in 76 randomly displaced supercells, without the long-range forces of Born charges, which need a gap.", "The forces are those of the ferrimagnetic state that was calculated, at 0 K. Heat that the spins carry is left out, and so is their scattering of phonons. That scattering would lower the lattice's part, above all where the spins are disordered.", "The strongest bonds set the cubic forces' share, which says little of a loosely held atom.", "The carriers' medians are weighted by the heat that each mode carries, and that of the free path needn't be the product of the other two. These medians follow whichever modes still carry the heat, so more scattering can raise them.", "Branches are counted from the lowest at each wavevector.", "The phonons' mesh has 405 wavevectors, and a listed mode's share of the heat is that of all its equivalent wavevectors together. The modes nearest Γ also stand for the longer waves that the mesh misses, so their shares, and those of the lowest frequencies, depend on the mesh.", "Tunnelling between branches is in the conductivity, and is left out of the shares of the heat and of the medians.", "The heat capacity and the diffusivity too are the vibrations' alone.", "The supercells' electrons are smeared by 0.2 eV, which weakens any anomaly that comes from the Fermi surface.", "Wavevectors q are in the reciprocal axes of the conventional cell.", "The values leave out spin–orbit coupling.", "The remaining notes are on the crystal's structure and ground state.", "The magnetic orders were compared without spin–orbit coupling, which is strong on Ir, and can change which is lowest.", "r²SCAN+U can choose the wrong magnetic order, or give one to a crystal that really has none."], "caution": "Some of these results are doubtful; see the notes after them.", "values": {"conductivity_W_per_m_K": 7.0, "conductivity_by_axis_W_per_m_K": {"a": 7.5, "b": 7.5, "c": 6.1}, "isotopically_pure_conductivity_W_per_m_K": 7.0, "conductivity_in_100_nm_grains_W_per_m_K": 5.1, "conductivity_by_axis_within_one_100_nm_grain_W_per_m_K": {"a": 5.3, "b": 5.3, "c": 4.7}, "frequency_below_which_heat_is_carried_in_100_nm_grains_cm-1": {"50%": 92, "90%": 259}, "percent_of_heat_by_the_lowest_three_branches_in_100_nm_grains": 66, "lattice_thermal_diffusivity_mm2_per_s": 2.3, "isochoric_heat_capacity_MJ_per_m3_K": 3.02, "heat_carriers": {"median_free_path_nm": 29, "median_speed_km_per_s": 3.4, "median_lifetime_ps": 8.3, "percent_of_heat_capacity_that_carries_half_the_heat": 1.2}, "frequency_below_which_heat_is_carried_cm-1": {"50%": 83, "90%": 225}, "percent_of_heat_by_frequency_cm-1": {"0 to 50": 20, "50 to 100": 46, "100 to 150": 20, "150 to 200": 1, "200 to 250": 5, "250 to 300": 3, "over 300": 5}, "percent_of_heat_by_branch": {"1": 30, "2": 24, "3": 20, "4": 5, "5": 3, "6": 2, "7 to 54": 15}, "modes_that_carry_the_most_heat": [{"branch": 1, "at": "q = (1/9, 0, 1/5)", "equivalent_wavevectors": 12, "frequency_cm-1": 38, "speed_km_per_s": 3.4, "lifetime_ps": 48, "percent_of_heat": 8.5}, {"branch": 3, "at": "q = (1/9, 0, 0)", "equivalent_wavevectors": 6, "frequency_cm-1": 55, "speed_km_per_s": 6.2, "lifetime_ps": 15, "percent_of_heat": 5.2}, {"branch": 2, "at": "q = (1/9, 0, 0)", "equivalent_wavevectors": 6, "frequency_cm-1": 39, "speed_km_per_s": 4.5, "lifetime_ps": 24, "percent_of_heat": 4.5}, {"branch": 3, "at": "q = (1/9, 0, 1/5)", "equivalent_wavevectors": 12, "frequency_cm-1": 75, "speed_km_per_s": 6.1, "lifetime_ps": 6.0, "percent_of_heat": 3.4}, {"branch": 2, "at": "q = (1/9, 0, 1/5)", "equivalent_wavevectors": 12, "frequency_cm-1": 45, "speed_km_per_s": 4.3, "lifetime_ps": 9.5, "percent_of_heat": 2.7}, {"branch": 1, "at": "q = (2/9, −1/9, 1/5)", "equivalent_wavevectors": 6, "frequency_cm-1": 64, "speed_km_per_s": 4.2, "lifetime_ps": 20, "percent_of_heat": 2.1}, {"branch": 1, "at": "q = (2/9, 0, 2/5)", "equivalent_wavevectors": 12, "frequency_cm-1": 74, "speed_km_per_s": 3.1, "lifetime_ps": 19, "percent_of_heat": 2.1}, {"branch": 2, "at": "q = (2/9, 0, 1/5)", "equivalent_wavevectors": 12, "frequency_cm-1": 73, "speed_km_per_s": 3.9, "lifetime_ps": 11, "percent_of_heat": 2.1}], "heat_capacity_weighted_anharmonic_linewidth_percent_of_frequency": 1.7, "cubic_forces_at_classical_thermal_displacements_percent_of_harmonic": 15, "four_phonon_percent_of_heat_carrying_phonons_scattering": 3, "tunnelling_percent_of_conductivity": 7}, "structure": {"cell": {"a": 5.023, "c": 8.584}, "sites": [["Mn", "2b", 0, 0, 0], ["Sc", "2c", "1/3", "2/3", 0.25], ["Ir", "2d", "2/3", "1/3", 0.25], ["O", "12i", 0.0177, 0.3372, 0.6223]], "relaxed_in": "r²SCAN+U (U = 1.7 eV on Mn)", "starting_structure": "a calculated one from the Alexandria database"}, "ground_state": {"method": "r²SCAN+U", "program": "dft", "energy_above_hull_meV_per_atom": 159, "magnetic_order": "ferrimagnetic"}, "notes_on_the_results": {"notes": ["In r²SCAN+U the crystal has no gap, or one of under 0.1 eV. Heat that electrons carry, which is most of a good metal's, is left out, and so is their scattering of phonons. In our test, InAs, InSb and black phosphorus, whose calculated gaps are under 0.1 eV, came within 13% of their measured conductivities. Cu, TiC and θ-TaN came within 15% of the lattice's part in published calculations that have that scattering, but W was 4 times as high. Al was about 2 to 3.5 times as high as published even without it. TiN, HfN, TaC and NbC, which were checked for their high values, were 4 to 9 times as high as published lattice parts.", "The conductivity would be 3% higher without four-phonon scattering, and unchanged in the relaxation-time approximation.", "Our own correction for the longest sound waves, which phono3py's mesh samples poorly, gives 12% of the conductivity.", "The grains' walls are taken to scatter every phonon. The conductivity in grains includes 0.47 W/(m K) of tunnelling, which was calculated again with the walls' scattering added to the modes' widths. The values by axis within one grain include tunnelling.", "Tunnelling isn't calculated again for the mean values without four-phonon scattering and with one isotope of each element, but is held at 0.47 W/(m K).", "By the fitted force constants, the lowest optical mode at Γ is 98 cm⁻¹, moving the atoms mostly along c, with 51% of its kinetic energy on Sc, 36% on Ir and 13% on O; and the lowest mode of the waves that double the cell, at A, is 77 cm⁻¹, moving the atoms mostly perpendicular to c, with 54% of its kinetic energy on Ir, 23% on O, 12% on Sc and 11% on Mn. A mode can be low because its atoms are heavy, so these shares needn't show which atom is held most loosely. But a separate calculation by frozen waves gave 49 cm⁻¹ for the lowest optical mode at Γ. So at least one of the two calculations is off there, and the conductivity may be too.", "A separate calculation of its harmonic spectrum, by frozen waves, found no imaginary mode at its own wavevectors.", "The remaining notes are on the crystal's structure and ground state.", "The crystal comes out as a metal with its U, which suits insulators: a U favours moments, and an order of charges or orbitals that would open a gap can be missed."]}, "run_times": {"this_property": ["Drawing of randomly displaced supercells: 2 s on 4 vCPUs (AMD EPYC).", "r²SCAN+U single point, 82 runs (spin-polarised): from 29 s (54 atoms, 3×3×3 k-mesh) to 8.5 min (90 atoms, 30 k-points) on 16 vCPUs, summing to 3.2 h.", "phono3py and FourPhonon, phonon Boltzmann transport with three-phonon scattering and randomly sampled four-phonon processes, after a fit of force constants to given forces (18 atoms, 405 three-phonon q-points): 3.9 min on 16 vCPUs (AMD EPYC).", "Together these used 52 vCPU-hours."]}}